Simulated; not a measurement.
{"formula": "IrSbTe", "space_group": "P2_13", "property": "point defect", "of": {"defect": "F on Te's site"}, "method": {"name": "HSE06 supercell at one k-point, with the atoms held where r²SCAN left them after a search in PBEsol, and corrected for its size", "program": "VASP 6.6.1, with our DFT code for the band gap and the permittivities, and pydefect 0.10.1 for the correction", "known_error": "Twenty donors' levels were 0.13 eV from measured ones on average, but the eight deeper than 0.1 eV were 0.3 off and the worst 1.2."}, "notes": ["Charges from +1 to −1 were calculated, in a supercell of 48 atoms whose images lie 11.2 Å apart. There, at one mean-value k-point, away from Γ, VASP relaxed eight defect structures with PBEsol, and then, with r²SCAN, the best at each charge that the defect held. A relaxation stops, often at its first step in the second functional, once it is predicted to gain under 4 meV more in the first or 8 meV in the second, and that gain is counted. One that runs out of steps may have up to 50 meV left. The size correction (after Kumagai and Oba) uses a static permittivity of 23.", "Only the nearest neighbours are listed, so longer bonds may be left out."], "caution": "Some of these results are doubtful; see the notes after them.", "structure": {"cell": {"a": 6.448}, "sites": [["Ir", "4a", 0.0021, 0.0021, 0.0021], ["Sb", "4a", 0.6268, 0.6268, 0.6268], ["Te", "4a", 0.3749, 0.3749, 0.3749]], "relaxed_in": "r²SCAN", "starting_structure": "a calculated one from the Materials Project"}, "values": {"host_band_gap_eV": 1.26, "stable_charges": [1, 0], "further_charges_may_be_stable": true, "transition_levels": [{"charges": "+1/0", "above_valence_band_eV": null, "below_conduction_band_eV": null}]}, "ground_state": {"method": "r²SCAN", "program": "our DFT code", "energy_above_hull_meV_per_atom": 0, "magnetic_order": "none"}, "notes_on_the_results": {"notes": ["VASP then ran HSE06 on two of the defect's structures and on the perfect cell, with the atoms held. Those are the states that were stable in r²SCAN or might become so, and the hybrid hasn't tested any other charge. The valence-band top is the perfect cell's highest level, moved by r²SCAN's step from its k-point to the true top, and the gap of 1.3 eV is HSE06's by our DFT code. These values leave out spin–orbit coupling, which narrows the ground state's gap by 0.03 eV.", "A carrier is widely spread in the hybrid. In so small a cell its exchange with itself and the size correction then make its level too deep, so that isn't settled.", "As the Fermi level rises through the gap, the defect's charge goes from +1 to 0. (+1/0) isn't settled, and came out 0.92 eV above the valence-band top and 0.34 eV below the conduction-band bottom. No negative state was found to be stable in the gap.", "Counting from the valence-band top, the study from r²SCAN's energies, in the same gap, has (+1/0) shallow, about 0.028 eV from the conduction-band bottom by a hydrogen-like model.", "At a charge of +1, it has 1 Sb at 2.08 Å, where Te had 3 Ir at 2.69 Å and 1 Sb at 2.81 Å (of which 3 Ir are now 2.94 to 2.99 Å away), and lies 0.6 Å off the site. At a charge of 0, with one unpaired electron and 37% of the atoms' spin on two Ir, it has 1 Sb at 2.05 Å, where Te had 3 Ir at 2.69 Å and 1 Sb at 2.81 Å (of which 3 Ir are now 2.95 to 3.03 Å away), and lies 0.7 Å off the site.", "At a charge of 0 a carrier has a wide orbital, which in so small a cell gains up to 0.12 eV too much by exchange with itself, so it may be bound that much less.", "At a charge of −1 the extra electrons spread widely from each of the search's usual starting structures that settled in PBEsol, whose conduction band lies too low. So four distorted starting structures were relaxed again at a k-point where that band lies 0.11 eV higher. None gave a settled structure with those electrons localised in the gap. A DX centre isn't ruled out.", "Another form of this crystal is 4 meV per atom lower, so this one may be unstable to a distortion that this supercell can't hold.", "The remaining notes are on the crystal's structure and ground state.", "Without spin–orbit coupling, a narrow gap in r²SCAN of a compound of Sb, Te, Hg or Tl can be too wide as well as too narrow."]}, "run_times": {"this_property": ["Our DFT code, r²SCAN single point (12 atoms, 32 k-points): 9 s on 4 vCPUs (AMD EPYC).", "Our DFT code, HSE06 single point with band energies (12 atoms, 54 k-points, bands at 3 k-points): 92 s on 16 vCPUs (AMD EPYC).", "Our DFT code, r²SCAN single point with band energies (12 atoms, 5×5×5 k-mesh, bands at 4 k-points): 13 s on 4 vCPUs (AMD EPYC).", "Our DFT code, r²SCAN DFPT Γ-point phonons, permittivity and Born charges with their ground state (12 atoms, 5×5×5 k-mesh, further k-points of its own for the field's response): 53 s on 16 vCPUs (AMD EPYC).", "pydefect, finite-size charge corrections, 8 runs: 2 to 3 s each on 4 vCPUs, summing to 21 s.", "Its runs, timed or not, include those on the perfect crystal, and the semilocal search for the defect's structures."]}}